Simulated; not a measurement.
{"formula": "Rb2HgAcF8", "space_group": "P-1", "property": "effective masses", "method": {"name": "r²SCAN without spin–orbit coupling or phonons, as the bare bands' conductivity masses, averaged over each edge's carriers at 300 K", "program": "The DFT code and BoltzTraP2 26.3.1"}, "notes": ["A carrier's mass is the harmonic mean over directions.", "The distance to the next band is the least at one k-point, among the states within 0.1 eV of the edge.", "A density-of-states mass is that of one band with both spins which would hold as many carriers.", "Spin–orbit coupling on its heavy atoms can change the masses markedly.", "The moments are held in their order, which a real crystal may have lost at 300 K. Another order, even of nearly the same energy, can halve or double a heavy mass.", "Values are capped at 50 mₑ. A heavier mass is only rough, and the interpolation's noise can make it far too light.", "Coordinates of k are in the reciprocal axes of the conventional cell.", "The remaining notes are on the crystal's structure and ground state.", "r²SCAN can choose the wrong magnetic order, or give one to a crystal that really has none."], "caution": "Some of these results are doubtful; see the notes after them.", "values": {"electron_mass_mₑ": 26, "electron_masses_by_direction_mₑ": {"at 7° from c": 14, "at 7° from a": 26, "normal to the ac plane": "over 50"}, "electron_density_of_states_mass_mₑ": 11, "effective_density_of_conduction_states_at_300_K_per_cm3": 8.7e+20, "conduction_bottom_at": "zone-boundary point k = (0.5, 0.5, 0)", "distance_to_the_next_conduction_band_of_its_spin_eV": 3.86, "distance_to_the_conduction_bottom_of_the_other_spin_eV": 3.68, "hole_mass_mₑ": 35, "hole_masses_by_direction_mₑ": {"at 15° from the normal to the ab plane": 18, "at 16° from the normal to the bc plane": 38, "at 5° from b": "over 50"}, "hole_density_of_states_mass_mₑ": 13, "effective_density_of_valence_states_at_300_K_per_cm3": 1.1e+21, "valence_top_at": "zone-boundary point k = (0, 0, 0.5)", "distance_to_the_next_valence_band_of_its_spin_eV": 0.24, "distance_to_the_valence_top_of_the_other_spin_eV": 0.21}, "structure": {"cell": {"a": 4.224, "b": 6.479, "c": 8.208, "alpha": 86.42, "beta": 89.37, "gamma": 86.14}, "sites": [["Rb", "2i", 0.4994, 0.5001, 0.7612], ["Hg", "1a", 0, 0, 0], ["Ac", "1b", 0, 0, 0.5], ["F", "2i", 0.0333, 0.2287, 0.256], ["F", "2i", 0.0457, 0.1839, 0.7788], ["F", "2i", 0.4075, 0.8109, 0.9851], ["F", "2i", 0.4917, 0.2127, 0.5196]], "relaxed_in": "r²SCAN", "starting_structure": "a calculated one from the Alexandria database"}, "ground_state": {"method": "r²SCAN", "program": "dft", "energy_above_hull_meV_per_atom": 59, "magnetic_order": "ferromagnetic", "kind_of_order_is_decided_in_this_method": false}, "notes_on_the_results": {"notes": ["Electrons, whose edge lies at the zone-boundary point k = (0.5, 0.5, 0): 13.6 mₑ at 7° from c, 26.4 at 7° from a and 230 normal to the ac plane, with a harmonic mean of 25.9. Their density-of-states mass, that of one band with both spins which would hold as many carriers as all their valleys do, is 10.6 mₑ. At the edge's own wavevector, the next band of its spin lies 5.52 eV higher. Among the states within 0.1 eV of the edge, that vertical distance falls to about 3.86 eV. The other spin's edge lies about 3.68 eV higher.", "Holes, whose edge lies at the zone-boundary point k = (0, 0, 0.5): 18.3 mₑ at 15° from the normal to the ab plane, 38.4 at 16° from the normal to the bc plane and 160 at 5° from b, with a harmonic mean of 34.5. Their density-of-states mass, that of one band with both spins which would hold as many carriers as all their valleys do, is 12.8 mₑ. At the edge's own wavevector, the next band of its spin lies 0.31 eV lower. Among the states within 0.1 eV of the edge, that vertical distance falls to about 0.24 eV. The other spin's edge lies about 0.21 eV lower.", "HSE06 puts the valence top at zone-boundary point k = (0.5, 0.5, 0.5), so the holes' masses may differ from these.", "The gap of these bands, 0.92 eV, is well under HSE06's, 2.17, so their edges may be other states than the real ones, or have other shapes.", "The remaining notes are on the crystal's structure and ground state.", "The magnetic order is undecided, since the lowest states are too close to rank with confidence.", "At its size, the gap in r²SCAN is typically 20 to 40% too narrow, by our tests, and can be under half the real one."], "on_the_method": {"known_error": "We have no test on magnets or on bands as narrow as its electrons' and holes', whose masses depend strongly on the functional, and whose real carriers often hop as small polarons."}}, "run_times": {"this_property": ["r²SCAN single point with band energies, 4 runs (12 atoms, 180 k-points, spin-polarised): from 31 s to 1.8 min (both of those: bands at 320 k-points) on 16 vCPUs, summing to 5.0 min.", "BoltzTraP2, band interpolation and Boltzmann transport (12 atoms, 10 bands, 256 irreducible k-points): 7 s on 4 vCPUs (AMD EPYC).", "Together these used 80 vCPU-minutes."]}}